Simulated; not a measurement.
{"formula": "HgZnSe2", "space_group": "Pna2_1", "property": "surface energy and band edges", "of": {"face": "(1 0 0)", "termination": "HgZnSe2, with HgZnSe2 at 1.18 Å beneath it as cut"}, "method": {"name": "r²SCAN+rVV10 on a slab, with HSE06 for the band edges that are marked so", "program": "dft", "known_error": "In our tests on ten faces, ionisation energies were on average 0.4 eV off in HSE06 and 0.8 in r²SCAN, and up to 1.1 and 1.7 too low (MgO), and seven faces' affinities 0.3 and 0.4 eV off on average, and up to 0.9 and 1.2; the surface energy is untested."}, "notes": ["The cut breaks 3.5 Hg–Se (2.66 Å) and 3.5 Zn–Se (2.44 Å) bonds per nm², for the two new faces together.", "The slab is bare and stoichiometric. A learned potential (PET-OMat) chose its cut and starting positions, from which r²SCAN+rVV10 relaxed it, with its middle held. A reconstruction may have been missed.", "The values leave out spin–orbit coupling.", "The remaining notes are on the crystal's structure and ground state.", "Without spin–orbit coupling, a narrow gap in r²SCAN+rVV10 of a compound of Sb, Te, Hg or Tl can be too wide as well as too narrow."], "values": {"surface_energy_J_per_m2": 0.38, "ionisation_energy_eV": 5.73, "electron_affinity_eV": 5.21, "ionisation_energy_hse06_eV": 6.03, "electron_affinity_hse06_eV": 4.96, "gap_at_face_eV": 0.52, "tensile_surface_stress_averaged_over_directions_N_per_m": 0.3, "outer_atoms_move_out_from_slab_middle_A": {"Se": 0.21, "Zn": -0.64, "Hg": -0.58}}, "structure": {"cell": {"a": 7.162, "b": 8.323, "c": 6.83}, "sites": [["Hg", "4a", 0.0875, 0.1241, 0], ["Zn", "4a", 0.0788, 0.6255, 0.0027], ["Se", "4a", 0.0678, 0.6113, 0.6452], ["Se", "4a", 0.0963, 0.1387, 0.6113]], "relaxed_in": "r²SCAN+rVV10", "starting_structure": "a calculated one from the Alexandria database", "slab": {"atoms": 48, "thickness_A": 21.5, "surface_cell": {"a": 6.83, "b": 8.32, "gamma": 90.0}}}, "ground_state": {"method": "r²SCAN+rVV10", "program": "dft", "energy_above_hull_meV_per_atom": 20, "magnetic_order": "none"}, "run_times": {"this_property": ["The learned potential PET-OMat, first guess at the structure, which DFT may not use (16 atoms): 7 s on 4 vCPUs (AMD EPYC).", "The learned potential PET-OMat, screening and relaxations of candidate slabs, 3 runs (at most 128 atoms): from 48 s (1 face) to 7.0 min (13 faces) on 16 vCPUs (AMD EPYC), summing to 8.8 min.", "r²SCAN+rVV10 relaxation in a fixed cell, 8 runs (cell with vacuum): from 59 s (32 atoms, 16 k-points, 4 steps) to 2.2 min (48 atoms, 12 k-points, 7 steps) on 16 vCPUs (AMD EPYC), summing to 10 min.", "r²SCAN+rVV10 single point, 17 runs: from 10 s (16 atoms, 100 k-points) to 69 s (48 atoms, 15 k-points, cell with vacuum) on 16 vCPUs (AMD EPYC), summing to 10 min.", "r²SCAN+rVV10 single point with band energies, 4 runs (48 atoms, cell with vacuum): from 1.8 min (15 k-points, bands at 17 k-points) to 2.2 min (20 k-points, bands at 20 k-points) on 16 vCPUs (AMD EPYC), summing to 7.6 min.", "r²SCAN+rVV10 single point with band energies (16 atoms, 54 k-points, bands at 1 k-point): 23 s on 4 vCPUs (AMD EPYC).", "HSE06 single point (16 atoms, 54 k-points): 32 s on 32 vCPUs (AMD EPYC).", "HSE06 single point, 4 runs (32 atoms, cell with vacuum): from 1.8 min to 2.2 min (both of those: 6 k-points) on 16 vCPUs (AMD EPYC), summing to 8.2 min.", "Together these used 12 vCPU-hours.", "These runs were for 4 cuts of its faces together."]}}